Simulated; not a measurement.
{"material": "amorphous Zn₇₆Mg₂₄ oxide", "nominal_atomic_percent": {"Mg": 12.0, "O": 50.0, "Zn": 38.0}, "how_its_cells_were_made": "The learned potential PET-MAD-S 1.6 cooled 6 melts of about 100 atoms (starting temperature 2200 to 2700 K) at 49 to 58 K/ps, with its pressure corrected to DFT's, to 45% of their starting temperature, and then to 300 K in a few ps. VASP, in r²SCAN+rVV10 without spin, then relaxed each glass's atoms and volume at 0 K. Springs kept the hot anions from pairing. So fast a quench leaves more disorder than a real glass has, and the composition may really crystallise or unmix.", "cell": "Number 6 of 6. One cell's values scatter about the glass's.", "atoms_in_the_cell": {"Mg": 12, "O": 50, "Zn": 38}, "structure": {"method": "A learned potential's quench, last relaxed in r²SCAN+rVV10 by our DFT code.", "cubic_cell_side_angstrom": 10.682, "positions_angstrom": {"Mg": [[9.78, 0.84, 3.71], [0.88, 3.39, 9.36], [7.86, 8.61, 4.29], [2.2, 4.46, 3.07], [4.77, 10.63, 10.03], [3.56, 9.94, 6.32], [10.27, 6.59, 3.9], [1.78, 5.79, 10.62], [1.77, 1.17, 0.99], [4.95, 3.62, 4.56], [5.48, 4.32, 7.73], [7.74, 5.21, 5.51]], "O": [[9.66, 5.49, 5.41], [5.22, 6.69, 2.38], [0.51, 2.63, 0.5], [5.78, 1.98, 5.33], [10.61, 0.41, 5.57], [3.61, 3.04, 3.15], [8.56, 7.11, 3.1], [6.97, 7.04, 5.42], [6.31, 1.48, 2.59], [6.73, 0.24, 10.33], [6.95, 8.6, 8.33], [9.11, 8.5, 0.04], [8.5, 3.71, 1.65], [9.16, 8.65, 6.0], [0.31, 4.94, 3.05], [4.7, 8.72, 10.61], [2.75, 5.64, 1.57], [10.18, 3.55, 7.88], [1.28, 0.64, 2.91], [1.42, 10.09, 0.11], [4.18, 3.94, 6.35], [1.25, 1.67, 8.36], [10.61, 5.35, 10.43], [7.29, 6.37, 0.07], [1.68, 5.82, 7.05], [6.83, 9.12, 2.38], [5.49, 9.69, 5.51], [5.37, 3.78, 0.53], [8.13, 10.54, 4.31], [9.72, 0.09, 9.23], [3.63, 7.92, 6.48], [9.0, 6.22, 8.17], [7.66, 0.89, 7.39], [4.34, 10.2, 8.16], [8.12, 2.99, 9.79], [9.25, 0.56, 1.68], [7.25, 4.08, 6.98], [2.95, 5.7, 4.42], [1.33, 3.09, 5.05], [2.59, 4.32, 9.52], [3.12, 8.71, 2.35], [5.15, 2.47, 8.5], [1.7, 9.47, 7.36], [2.39, 7.34, 9.64], [5.05, 6.03, 8.52], [6.63, 4.48, 4.02], [3.03, 0.99, 5.73], [3.68, 1.35, 0.37], [0.94, 8.09, 4.39], [8.87, 2.52, 4.51]], "Zn": [[2.16, 7.07, 5.59], [8.48, 4.35, 8.44], [3.17, 8.53, 8.37], [2.71, 8.63, 0.39], [3.31, 6.91, 3.02], [5.9, 7.37, 9.6], [10.33, 4.38, 1.38], [9.76, 1.72, 8.26], [1.08, 10.49, 8.86], [4.4, 1.95, 6.76], [4.58, 5.32, 1.18], [5.11, 8.61, 1.82], [1.24, 1.57, 6.44], [6.15, 10.12, 7.33], [10.2, 10.04, 0.47], [2.47, 1.71, 4.03], [7.91, 7.79, 1.38], [8.78, 10.59, 6.15], [5.33, 7.67, 5.9], [7.54, 2.39, 6.01], [6.23, 0.39, 4.3], [4.77, 2.24, 1.76], [9.28, 6.67, 10.03], [7.53, 2.95, 3.13], [8.08, 9.72, 9.45], [10.27, 3.82, 4.56], [3.9, 2.98, 9.92], [9.26, 2.16, 0.55], [0.34, 9.18, 6.06], [6.83, 1.75, 9.1], [6.85, 6.17, 3.21], [2.41, 4.38, 5.95], [7.23, 4.41, 0.36], [8.11, 7.57, 7.15], [3.16, 5.85, 8.36], [1.65, 9.52, 3.3], [10.5, 5.45, 7.16], [7.32, 0.15, 1.56]]}}, "density": {"method": "The volume that VASP's r²SCAN+rVV10 gave after the learned potential's quench.", "known_error": "It was 4% from the measured density (root mean square) in 45 oxide glasses and dense films.", "g_per_cm3": 4.87}, "thermal_conductivity": {"method": "Calculated by the harmonic theory of Allen and Feldman, in r²SCAN+rVV10 without spin, by our plane-wave PAW DFT code. That relaxed the cell's atoms again at its volume, to 0.003 eV/Å, and found its force constants by perturbation theory, at 500 eV and Γ. They were interpolated to 4×4×4 wavevectors, with the long-ranged forces of the Born charges. A mode's diffusivity sums its couplings to the others by the heat flux, and we gave that sum's delta function a Gaussian's standard deviation of 1 meV, which is four spacings of the lower half of the modes. The modes have Bose–Einstein statistics, and the structure is frozen at every temperature. Anharmonicity, the long free paths of sound waves, any electrons' heat and a film's interfaces are left out.", "known_error": "It usually reads low, and it failed its check on films. For about 55 bulk oxide glasses at room temperature, it gave a median 0.8 of the measured value, and 0.65 to 1.1 for eight in ten. About a quarter of those were measured as diffusivities, which we multiplied by our own heat capacities. For 19 oxide and nitride films the median was 0.8 too, but that range was 0.5 to 1.6, and it predicted the changes between one laboratory's films no better than assuming none. In–Zn and In–Ga–Zn oxides read 0.45 to 0.75, and no oxide of Hf or Zr could be checked. Other temperatures are nearly unchecked, and the cold values can be much lower still, as Si₃N₄'s was at 100 K.", "at_300_k_w_per_m_k": 0.762, "along_x_y_and_z_at_300_k_w_per_m_k": [0.763, 0.794, 0.728], "by_temperature_w_per_m_k": {"100 K": 0.444, "150 K": 0.573, "200 K": 0.661, "250 K": 0.721, "300 K": 0.762, "400 K": 0.811, "500 K": 0.837, "600 K": 0.853}}, "dielectric_response": {"method": "Perturbation theory in r²SCAN+rVV10 by our DFT code, on a shifted 2×2×2 mesh, with the ions' part from the harmonic modes at Γ. One soft mode can dominate that part in a cell.", "known_error": "These weren't themselves checked against measurements. In 356 oxide cells both constants were a median 2% above those of a method in VASP, whose static constant erred by about 25% against measured oxides. That one was 1.6 to 1.8 times too high for five of nine films with much La or Zr, and only 0.4 to 0.6 of the four highest measured constants, those of Nb₂O₅, SrTa₂O₆, LaLuO₃ and a bismuth borate.", "electronic_dielectric_constant": 3.92, "static_dielectric_constant": 11.5, "mean_born_charges_e": {"Mg": 1.98, "O": -2.0, "Zn": 2.01}}, "run_times": ["r²SCAN+rVV10 relaxation, perturbation theory with a field and Allen–Feldman sums in our DFT code (100 atoms): 629 s on 16 vCPUs (AMD EPYC)."]}